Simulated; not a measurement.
{"defect": "O in place of C", "passivant": "H", "place": "6.8 Å into the 4H-SiC from interface 1, the Si face, (0001), of 4H-SiC under SiO₂", "stack": "SiO₂ on the polar faces of 4H-SiC", "series": ["H beside O on the C site of 4H-SiC in a stack of SiO₂ on the polar faces of 4H-SiC, by its depth at interface 1, the Si face, (0001), of 4H-SiC under SiO₂"], "model": "The clean cell has 282 atoms and is 11.1 × 11.1 Å in the plane. It repeats 15 Å of 4H-SiC and 11 Å of amorphous SiO₂, with no vacuum. In the plane the 4H-SiC has r²SCAN's lattice constant (a = 3.078 Å). The film is one small, fully bonded network of about 2.2 g/cm³, which stands in for the glass. Interface 1 has 11 Si–O bonds to the film, with one C adatom on three Si. Interface 2 has eight C–Si and three C–O bonds to the film. The cell is one of 48 networks that were annealed by switching bonds under a model of springs, with eight H atoms on chosen sorts of site. The learned potential PET-MAD relaxed the lowest, and r²SCAN chose among eight for a low energy, a clean gap, a small field in the channel and a usual density. The cell was aged until 47 anneals and pushes with PET-MAD proposed nothing that r²SCAN put 0.01 eV lower. r²SCAN then relaxed its atoms and its period. A real interface has many local structures, and this is only one.", "method": "Plane-wave PAW DFT in our DFT code, with waves that fade out about a cutoff of 510 eV and end at 561, the one k-point (¼, ¼, ¼) and 0.01 eV of Gaussian smearing. The meta-GGA r²SCAN and the screened hybrid HSE06 each relaxed all the atoms, at a fixed lattice. The learned potential PET-MAD, which knows no charge, relaxed 50 starts of the bare defect and 74 with the passivant, and proposed their forms. Rough neutral single points, and then the relaxed states' orbitals, suggested which charges could be stable with the Fermi level between about -0.2 and 3.4 eV on HSE06's scale below. No charge past ±4 was tried, nor past ±2 in a cell that differs from the clean one only by an O atom or an added H. r²SCAN relaxed the likeliest forms, and any that were built by rule, with the charge +4, +2, +1 or 0 when bare and +3, +2, +1, 0 or −1 with the passivant. In each charge that the bare defect or the passivated one held, it also relaxed any new form among the lowest two that another learned potential found from those forms and 32 or more distortions. For the bare and the passivated defect that search had two rounds, whose starts and forms are counted together, repeats included. The second had more and other distortions, and handed up to twice as many forms to r²SCAN. HSE06 relaxed the lowest of them, and further starts. Each charge's lowest state was then solved again with a free spin and a search for lower electronic states. A charge counts only if it stays at the defect, and its periodic images are removed by this study's own solution of Komsa and Pasquarello's model for layered dielectrics. The single points are only of the charges that HSE06 holds. So small a cell can't show a shallow level. A layer's band edges are calculated apart, in the same functional on a k-mesh, and lined up by the potential at its inner atoms. They are the bulk material's, and lack a thin layer's confinement, though a monolayer's are those of the lone sheet. A crystal's have r²SCAN's shift from spin–orbit coupling, which nothing else has, and a glass's lie in the tails of its bands. No energy has vibrations or temperature.", "known_errors": "Against 10 measured activation energies of H₂'s reaction with dangling bonds and of the H's loss, with zero-point terms, HSE06 was 0.35 eV off on average (16% of their size). That missed our marks, but beat predicting no change between like cases. The others' mean misses were: HISS 0.36 eV (17%), r²SCAN 0.39 eV (18%). At the Si and Ge of a channel, its barriers counted from H₂ in the gas were on average 0.33 eV too low (21%), and its energies to free an H atom 0.48 eV too high (18%). Some of the measured barriers count from H₂ dissolved in the oxide, which could move that first error by 0.1 eV (6%) either way. Those are all in Si, SiGe, SiC or SiO₂, and no other material's, passivant's or step's energy was checked. r²SCAN's anharmonic X–H stretches were on average 2.6% from 12 measured ones, some of them on free surfaces. That failed our check, as it did no better between like cases than predicting no change. Against 10 measured levels of dangling bonds at Si and SiC under SiO₂, HSE06 was 0.58 eV off on average (28% of the gap). That failed our check, as it did no better between like cases than predicting no change. On Si its +1/0 levels were on average 0.31 eV too low (28%), and its 0/−1 levels 0.13 eV too high (12%). On SiC those of a C adatom over a second-layer C, which may not be the measured centre, were 2.01 eV too high (62%). On the hollow site, which was tried afterwards, its +1/0 level was 0.43 eV too low (13%), and its 0/−1 level 0.92 eV too high (28%). Against 46 measured levels of main-group defects in bulk crystals, placed in the middle of such stacks' channels, HSE06 gave a value for 43, and was 0.13 eV off on average (7% of the gap). That missed our marks, but beat predicting no change between like cases. Against 24 measured levels of transition metals placed likewise, HSE06 was 0.18 eV off on average (13% of the gap). That passed our check. Against 9 measured levels in insulators, which are less surely assigned, HSE06 gave a value for 7, and was 0.54 eV off on average (8% of the insulator's calculated gap), mostly too low. That missed our marks, but beat predicting no change between like cases. Against 36 measured valence offsets at insulators, HSE06 was 0.73 eV off on average (36% of their size), mostly too low. That missed our marks, but beat predicting no change between like cases. HSE06's isotropic hyperfine couplings were a median of 22% from 9 measured ones. That missed our marks, but beat predicting no change between like cases. This stack's HSE06 barrier for holes from 4H-SiC into amorphous SiO₂, at its (0001) face, is 0.64 eV (23%) under the median of 4 laboratories' measurements, which span 1.1 eV. This stack's HSE06 barrier for electrons from the valence edge of 4H-SiC into amorphous SiO₂, at its (0001) face, is 0.72 eV (12%) under one laboratory's measurement. A 4×4 k-mesh moved r²SCAN's formation energies of seven defects by up to 0.03 eV (about 1%) in a stack on Si that is 12 Å wide, and a Si vacancy's by 0.18 eV (about 5%) in one of 11 Å. The search for forms had one round unless the method says two, and it can miss a lower one, above all in a glass. After one round, a harder search put some charge over 0.1 eV lower in r²SCAN in 18 of 70 random defects, by 0.55 eV on average (19% of those formation energies) and up to 1.3. After two, a third round did so in 8 of 50 others, by 0.47 eV on average (23% of those formation energies) and up to 1.0. A state with fewer than two unpaired electrons had our DFT code's light search for lower electronic states, and its standard one lowered none of 180 such states. In 139 defects, VASP's r²SCAN levels on the same structures differed by 0.02 eV on average (0.8% of the first layer's HSE06 gap). In 73 cases drawn at random, a wider search from another seed found a passivated form over 0.1 eV lower in r²SCAN for 21, by up to 3.44 eV (74% of its binding energy). In 69 cases, VASP's r²SCAN binding energy on the same structures differed by 0.03 eV on average (0.5%).", "notes": ["In HSE06's charge +3, +1, 0 and −1 the passivant isn't bonded to O283, as it is in the rest. A level between the two sorts moves the passivant, which may have a barrier.", "The lone interstitial: In HSE06's charge +1 it brings the new bonds Si87–H283 and C102–H283. In HSE06's charge −1 it brings the new bonds Si76–H283, Si81–H283, Si87–H283 and Si116–H283.", "With the passivant: In charge +3 the atoms ended in different forms in HSE06 and r²SCAN, so part of their difference is one of structure.", "With the passivant: At a level outside the gap of 4H-SiC, one of the two charges would in time give its carrier to those bands. It stays at the defect here, since this thin cell's gap is wider or its own atoms hold it."], "conventions": "Edges, levels and orbitals count from each functional's own valence edge of 4H-SiC, where that layer comes nearest to the bare defect, though a lone interstitial inside that layer counts from the edge at its own place. A built-in field makes that edge vary with depth, which moves any energy that changes the charge. A binding energy is what it takes to remove the passivant, and a reaction energy is negative where passivation gives energy off. An energy at an edge or at mid-gap has the Fermi level there in 4H-SiC, and each defect in its lowest held charge. Atoms keep their numbers in the clean stack, added ones follow those, and z runs across the layers. Each near atom is at its periodic image nearest the defect, so a bond may cross the cell's edge. An IAO charge is an atom's charge in our DFT code's intrinsic atomic orbitals.", "band_edges_eV": {"HSE06": {"4H-SiC": {"valence": 0.0, "conduction": 3.13}, "amorphous SiO₂": {"valence": -2.07, "conduction": 5.4}}, "HISS": {"4H-SiC": {"valence": 0.0, "conduction": 3.67}, "amorphous SiO₂": {"valence": -2.45, "conduction": 6.09}}, "TASK": {"4H-SiC": {"valence": 0.0, "conduction": 2.96}, "amorphous SiO₂": {"valence": -1.9, "conduction": 6.6}}, "r²SCAN": {"4H-SiC": {"valence": 0.0, "conduction": 2.6}, "amorphous SiO₂": {"valence": -1.66, "conduction": 4.7}}, "G₀W₀ from HSE06, in the bulk crystal, on HSE06's scale, with no like correction to the defect's levels": {"known_error": "G₀W₀'s edges aren't shown to be better than the hybrids'. It has no vertex terms or vibrations, its gap of Si is 1.41 eV, or 26% over the 1.12 measured at room temperature, and a start from r²SCAN made seven crystals' gaps 6 to 15% narrower.", "4H-SiC": {"valence": -0.68, "conduction": 3.01}}}, "binding_energy_eV": {"against a free H atom": {"with both in charge +2": {"HSE06": -0.45, "HISS": -0.59, "r²SCAN": -0.26}, "with both in charge +1": {"HSE06": 2.23, "HISS": 2.28, "r²SCAN": 2.29}, "with both in charge 0": {"HSE06": 1.62, "HISS": 1.73, "r²SCAN": 1.78}, "at the valence edge": {"HSE06": 1.0, "HISS": 1.21, "r²SCAN": 0.7}, "at mid-gap": {"HSE06": 1.77, "HISS": 1.75, "r²SCAN": 1.98}, "at the conduction edge": {"HSE06": 1.86, "HISS": 1.97, "r²SCAN": 1.83}}, "against interstitial H, as found at one place 7.0 Å into the 4H-SiC": {"at the valence edge, where HSE06 gives that the charge +1": {"HSE06": -0.67, "r²SCAN": -0.64}, "at mid-gap, where HSE06 gives that the charge +1": {"HSE06": 1.66, "r²SCAN": 1.94}, "at the conduction edge, where HSE06 gives that the charge −1": {"HSE06": 0.64, "r²SCAN": 0.67}}}, "reaction_energy_at_mid-gap_eV": {"exchanging atoms with H₂ molecules": {"HSE06": 0.5, "HISS": 0.51, "r²SCAN": 0.36}}, "effect on the gap of 4H-SiC": {"bare, it has a deep level in the gap; with the passivant, it has a deep level in the gap": ["HSE06", "HISS", "TASK", "r²SCAN"]}, "lowest_held_charges_as_the_Fermi_level_rises_through_that_gap": {"bare": {"HSE06": ["+2", "+1", "0"], "HISS": ["+2", "+1", "0"], "TASK": ["+2", "+1", "0"], "r²SCAN": ["+2", "+1", "0"]}, "passivated": {"HSE06": ["+3", "+1", "0", "−1"], "HISS": ["+3", "+1", "0", "−1"], "TASK": ["+3", "+1", "−1"], "r²SCAN": ["+3", "+1", "0", "−1"]}}, "charge_transition_levels_eV": {"bare": {"+2/+1": {"HSE06": 2.02, "HISS": 2.37, "TASK": 1.95, "r²SCAN": 1.61}, "+1/0": {"HSE06": 2.25, "HISS": 2.67, "TASK": 2.02, "r²SCAN": 1.88}}, "passivated": {"+3/+2, which are never the lowest together in HSE06": {"HSE06": 1.45, "HISS": 1.79, "TASK": 1.12, "r²SCAN": 0.96}, "+3/+1": {"HSE06": 0.4, "HISS": 0.65, "TASK": 0.06, "r²SCAN": 0.01}, "+2/+1, which are never the lowest together in HSE06": {"HSE06": -0.65, "HISS": -0.5, "TASK": -1.0, "r²SCAN": -0.94}, "+1/0": {"HSE06": 2.85, "HISS": 3.22, "TASK": 2.73, "r²SCAN": 2.4}, "0/−1": {"HSE06": 2.9, "HISS": 3.43, "TASK": 2.63, "r²SCAN": 2.55}}}, "agreement_of_the_functionals": {"spread_of_the_binding_energy_at_mid-gap": "0.23 eV, or 13% of HSE06's binding energy", "all_give_the_reaction_with_the_elements_one_sign": true}, "bare_at_mid-gap_in_HSE06": [{"charge": "+2", "net_spin_moment_mu_B": 0, "atoms": [{"atom": "O283", "bonds_angstrom": {"Si116": 1.929, "Si117": 1.936, "Si110": 1.946}, "bond_angles_degrees": [111.3, 111.5, 111.5], "iao_charge": -0.75}], "new_bonds_angstrom": {"Si110–O283": 1.95, "Si116–O283": 1.93, "Si117–O283": 1.94}, "largest_move_of_a_host_atom_angstrom": {"within 5 Å": 0.28, "beyond": 0.05}, "localised_orbitals": [{"eV": 2.23, "spin": "both", "filling": 0.0, "share_on_the_near_atoms": 0.57, "largest_shares": {"Si87": 0.12, "O283": 0.09, "Si110": 0.07, "Si117": 0.07}}], "included_correction_for_periodic_images_eV": 0.32}], "passivated_in_HSE06": [{"charge": "+3", "net_spin_moment_mu_B": 0, "atoms": [{"atom": "O283", "bonds_angstrom": {"Si116": 1.957, "Si117": 1.974, "Si110": 1.989, "Si87": 2.129}, "bond_angles_degrees": [109.1, 109.2, 109.4, 109.5, 109.7, 110.0], "iao_charge": -0.74}, {"atom": "H284", "bonds_angstrom": {"C66": 1.117, "Si80": 1.83}, "bond_angles_degrees": [81.8], "iao_charge": 0.27}], "new_bonds_angstrom": {"C66–H284": 1.12, "Si80–H284": 1.83, "Si87–O283": 2.13, "Si110–O283": 1.99, "Si116–O283": 1.96, "Si117–O283": 1.97}, "largest_move_of_a_host_atom_angstrom": {"within 5 Å": 0.19, "beyond": 0.08}, "localised_orbitals": [{"eV": 1.92, "spin": "both", "filling": 0.0, "share_on_the_near_atoms": 0.51, "largest_shares": {"Si87": 0.09, "O283": 0.09, "Si110": 0.08, "Si117": 0.07}}], "included_correction_for_periodic_images_eV": 0.68}, {"charge": "+2", "net_spin_moment_mu_B": 1, "atoms": [{"atom": "O283", "bonds_angstrom": {"H284": 1.269, "Si117": 1.913, "Si110": 1.915, "Si116": 1.916}, "bond_angles_degrees": [98.7, 99.0, 99.3, 117.1, 117.7, 118.0], "iao_charge": -0.68}, {"atom": "H284", "bonds_angstrom": {"O283": 1.269, "Si87": 1.6}, "bond_angles_degrees": [178.4], "iao_charge": 0.11}], "new_bonds_angstrom": {"Si87–H284": 1.6, "Si110–O283": 1.92, "Si116–O283": 1.92, "Si117–O283": 1.91, "O283–H284": 1.27}, "largest_move_of_a_host_atom_angstrom": {"within 5 Å": 0.51, "beyond": 0.07}, "hirshfeld_spins": {"Si87": 0.23, "O283": 0.23, "H284": 0.17, "C62": 0.05}, "hyperfine_couplings_MHz": [{"atom": "H284", "isotope": "H-1", "isotropic": 455.9, "principal_values": [428.4, 428.5, 511.0]}, {"atom": "O283", "isotope": "O-17", "isotropic": -176.2, "principal_values": [-256.9, -135.9, -135.9]}, {"atom": "Si87", "isotope": "Si-29", "isotropic": 0.1, "principal_values": [-81.0, 40.6, 40.6]}, {"atom": "C62", "isotope": "C-13", "isotropic": 15.1, "principal_values": [8.5, 8.8, 27.9]}], "localised_orbitals": [{"eV": 1.0, "spin": "down", "filling": 0.0, "share_on_the_near_atoms": 0.78, "largest_shares": {"H284": 0.28, "O283": 0.16, "Si87": 0.12, "C62": 0.05}}], "included_correction_for_periodic_images_eV": 0.32}, {"charge": "+1", "net_spin_moment_mu_B": 0, "atoms": [{"atom": "O283", "bonds_angstrom": {"Si116": 1.755, "Si87": 1.757, "Si117": 2.052}, "bond_angles_degrees": [112.0, 115.3, 127.2], "iao_charge": -0.83}, {"atom": "H284", "bonds_angstrom": {"Si110": 1.526, "Si117": 1.715}, "bond_angles_degrees": [162.8], "iao_charge": -0.2}], "new_bonds_angstrom": {"Si87–O283": 1.76, "Si110–H284": 1.53, "Si116–O283": 1.75, "Si117–O283": 2.05, "Si117–H284": 1.71}, "largest_move_of_a_host_atom_angstrom": {"within 5 Å": 0.31, "beyond": 0.06}, "included_correction_for_periodic_images_eV": 0.08, "near_atoms_angstrom": {"O283": [-0.4, -0.44, -0.44], "H284": [0.96, 0.35, 0.79], "Si117": [1.18, -1.33, 0.51], "Si110": [0.48, 1.79, 0.68], "Si116": [-1.91, -0.68, 0.42], "Si87": [-0.19, -0.18, -2.17], "C132": [1.15, -1.33, 2.39], "C104": [2.85, -0.83, -0.16], "C97": [2.07, 2.17, -0.18], "Si147": [-0.12, -0.09, 3.06], "C64": [1.54, 0.35, -2.64], "C125": [0.32, 1.7, 2.55], "C91": [-3.09, 0.62, -0.16], "C62": [-1.41, 1.11, -2.68], "C96": [-2.28, -2.38, -0.18], "C69": [-0.57, -1.89, -2.73], "Si111": [3.31, 0.91, 0.49], "Si76": [-3.12, 0.61, -2.05], "Si81": [-2.27, -2.38, -2.08]}}, {"charge": "0", "net_spin_moment_mu_B": 1, "atoms": [{"atom": "O283", "bonds_angstrom": {"Si87": 1.638, "Si116": 1.647}, "bond_angles_degrees": [144.2], "iao_charge": -0.9}, {"atom": "H284", "bonds_angstrom": {"Si110": 1.549, "Si117": 1.752}, "bond_angles_degrees": [171.4], "iao_charge": -0.15}, {"atom": "Si117", "bonds_angstrom": {"H284": 1.752, "C104": 1.869, "C132": 1.875, "C101": 1.892}, "bond_angles_degrees": [85.8, 89.8, 111.4, 114.7, 115.1, 137.0], "iao_charge": 0.78, "iao_charge_in_the_clean_stack": 1.05}], "new_bonds_angstrom": {"Si87–O283": 1.64, "Si110–H284": 1.55, "Si116–O283": 1.65, "Si117–H284": 1.75}, "largest_move_of_a_host_atom_angstrom": {"within 5 Å": 0.24, "beyond": 0.07}, "hirshfeld_spins": {"Si117": 0.3, "Si110": 0.12, "O283": 0.06}, "hyperfine_couplings_MHz": [{"atom": "Si117", "isotope": "Si-29", "isotropic": -435.6, "principal_values": [-541.2, -384.0, -381.6]}, {"atom": "Si110", "isotope": "Si-29", "isotropic": -219.8, "principal_values": [-265.0, -197.3, -196.9]}, {"atom": "H284", "isotope": "H-1", "isotropic": -57.5, "principal_values": [-76.6, -75.6, -20.2]}, {"atom": "O283", "isotope": "O-17", "isotropic": -22.8, "principal_values": [-40.6, -14.6, -13.3]}], "localised_orbitals": [{"eV": 2.55, "spin": "up", "filling": 1.0, "share_on_the_near_atoms": 0.65, "largest_shares": {"Si117": 0.24, "H284": 0.1, "Si110": 0.08, "O283": 0.06}}], "included_correction_for_periodic_images_eV": 0.0}, {"charge": "−1", "net_spin_moment_mu_B": 0, "atoms": [{"atom": "O283", "bonds_angstrom": {"Si87": 1.618, "Si116": 1.7}, "bond_angles_degrees": [146.9], "iao_charge": -0.91}, {"atom": "H284", "bonds_angstrom": {"Si117": 1.592, "Si116": 1.637}, "bond_angles_degrees": [127.6], "iao_charge": -0.25}], "new_bonds_angstrom": {"Si87–O283": 1.62, "Si116–O283": 1.7, "Si116–H284": 1.64, "Si117–H284": 1.59}, "largest_move_of_a_host_atom_angstrom": {"within 5 Å": 0.27, "beyond": 0.07}, "localised_orbitals": [{"eV": 1.58, "spin": "both", "filling": 1.0, "share_on_the_near_atoms": 0.62, "largest_shares": {"Si110": 0.24, "Si117": 0.14, "O283": 0.09, "C125": 0.07}}], "included_correction_for_periodic_images_eV": 0.08}], "hydrogen's_vibrations_in_r²SCAN": {"charge": "+1", "harmonic_modes_of_its_H_with_all_other_atoms_held_per_cm": [1001, 1152, 1915], "their_zero_point_energy_eV": {"H": 0.252, "D": 0.178}}, "higher_forms_with_the_passivant": {"charge +3": {"r²SCAN": [{"eV_higher": 0.05, "net_spin_moment_mu_B": 0, "new_bonds_angstrom": {"C66–H284": 1.12, "Si80–H284": 1.82, "Si87–O283": 2.16, "Si110–O283": 1.98, "Si116–O283": 1.96, "Si117–O283": 1.97}}, {"eV_higher": 0.08, "net_spin_moment_mu_B": 0, "new_bonds_angstrom": {"Si81–H284": 1.76, "Si87–O283": 2.17, "C96–H284": 1.08, "Si110–O283": 2.02, "Si116–O283": 1.93, "Si117–O283": 1.98}, "broken_bonds_angstrom": {"Si81–C96": 2.84}}, {"eV_higher": 0.54, "net_spin_moment_mu_B": 0, "new_bonds_angstrom": {"C42–Si87": 2.12, "Si110–O283": 2.02, "Si116–O283": 2.01, "Si117–O283": 2.01, "O283–H284": 0.98}}]}, "charge +2": {"HSE06": [{"eV_higher": 0.38, "net_spin_moment_mu_B": 1, "new_bonds_angstrom": {"C66–H284": 1.12, "Si80–H284": 1.81, "Si110–O283": 1.84, "Si116–O283": 1.85, "Si117–O283": 1.85}}], "r²SCAN": [{"eV_higher": 0.29, "net_spin_moment_mu_B": 1, "new_bonds_angstrom": {"Si86–H284": 1.76, "C101–H284": 1.09, "Si110–O283": 1.84, "Si116–O283": 1.87, "Si117–O283": 1.82}, "broken_bonds_angstrom": {"Si86–C101": 2.78}}, {"eV_higher": 0.41, "net_spin_moment_mu_B": 1, "new_bonds_angstrom": {"Si110–O283": 1.93, "Si116–O283": 1.93, "Si117–O283": 1.93}}, {"eV_higher": 0.5, "net_spin_moment_mu_B": 1, "new_bonds_angstrom": {"Si87–O283": 1.89, "C96–H284": 1.12, "Si110–O283": 1.86, "Si113–H284": 1.76, "Si116–O283": 1.81}}]}, "charge +1": {"r²SCAN": [{"eV_higher": 0.05, "net_spin_moment_mu_B": 0, "new_bonds_angstrom": {"Si87–H284": 1.54, "Si110–O283": 1.73, "Si116–O283": 2.15, "Si116–H284": 1.72, "Si117–O283": 1.73}}, {"eV_higher": 0.1, "net_spin_moment_mu_B": 0, "new_bonds_angstrom": {"Si87–H284": 1.56, "Si110–O283": 1.71, "Si116–O283": 1.71, "Si117–H284": 1.69}}, {"eV_higher": 0.13, "net_spin_moment_mu_B": 0, "new_bonds_angstrom": {"Si87–O283": 1.76, "Si110–O283": 1.75, "Si116–O283": 2.1, "Si116–H284": 1.69, "Si117–H284": 1.53}}, {"eV_higher": 1.36, "net_spin_moment_mu_B": 0, "new_bonds_angstrom": {"Si81–H284": 1.8, "Si86–H284": 1.79, "Si110–O283": 1.9, "Si113–H284": 1.83, "Si116–O283": 1.93, "Si117–O283": 1.94}}, {"eV_higher": 2.79, "net_spin_moment_mu_B": 0, "new_bonds_angstrom": {"Si86–H284": 1.74, "C101–H284": 1.1, "Si110–O283": 1.68, "Si117–O283": 1.67}, "broken_bonds_angstrom": {"Si86–C101": 2.71}}]}, "charge 0": {"r²SCAN": [{"eV_higher": 0.03, "net_spin_moment_mu_B": 1, "new_bonds_angstrom": {"Si87–O283": 1.64, "Si110–H284": 1.57, "Si116–H284": 1.7, "Si117–O283": 1.65}}, {"eV_higher": 0.1, "net_spin_moment_mu_B": 1, "new_bonds_angstrom": {"Si87–H284": 1.54, "Si110–O283": 1.64, "Si116–H284": 1.77, "Si117–O283": 1.64}}, {"eV_higher": 0.23, "net_spin_moment_mu_B": 1, "new_bonds_angstrom": {"Si87–O283": 1.75, "Si110–O283": 1.79, "Si116–O283": 1.95, "Si116–H284": 1.6, "Si117–H284": 1.62}}]}, "charge −1": {"r²SCAN": [{"eV_higher": 0.08, "net_spin_moment_mu_B": 0, "new_bonds_angstrom": {"Si87–O283": 1.62, "Si110–O283": 1.71, "Si110–H284": 1.6, "Si117–H284": 1.62}}, {"eV_higher": 0.3, "net_spin_moment_mu_B": 0, "new_bonds_angstrom": {"Si87–O283": 1.69, "Si87–H284": 1.67, "Si116–O283": 1.63, "Si117–H284": 1.64}}, {"eV_higher": 0.5, "net_spin_moment_mu_B": 0, "new_bonds_angstrom": {"Si87–H284": 1.77, "Si110–O283": 1.64, "Si116–H284": 1.52, "Si117–O283": 1.65}}, {"eV_higher": 0.59, "net_spin_moment_mu_B": 0, "new_bonds_angstrom": {"Si87–O283": 1.62, "Si110–H284": 1.57, "Si116–H284": 1.73, "Si117–O283": 1.63}}]}}, "run_times": ["r²SCAN relaxation in our DFT code, 19 runs (282 to 283 atoms): 48 to 201 s each on 16 vCPUs (AMD EPYC).", "search of the defect's forms with the learned potential PET-MAD, 6 runs (282 to 283 atoms): 390 to 900 s each on 16 vCPUs (AMD EPYC, Intel Xeon).", "r²SCAN single point with a search for lower states in our DFT code, 4 runs (282 to 283 atoms): 88 to 113 s each on 16 vCPUs (AMD EPYC).", "r²SCAN rough single points on the proposed forms in our DFT code, 20 runs (282 to 283 atoms): 55 to 124 s each on 16 vCPUs (AMD EPYC, AMD EPYC 9755, Intel Xeon 6975P-C, Intel Xeon Platinum 8488C).", "r²SCAN relaxation in our DFT code, 64 runs (282 to 283 atoms): 11 to 31 s each on one H100.", "relaxations with a learned potential, and not DFT, 22 runs (282 to 283 atoms): 7 to 23 s each on one shared H100.", "r²SCAN single point with a search for lower states in our DFT code, 9 runs (282 to 283 atoms): 11 to 15 s each on one H100.", "HSE06 relaxation in our DFT code, 6 runs (282 to 283 atoms): 197 to 437 s each on 16 vCPUs (AMD EPYC).", "HSE06 single point with a search for lower states in our DFT code, 4 runs (282 to 283 atoms): 28 to 41 s each on one H200.", "HSE06 relaxation in our DFT code, 13 runs (282 to 283 atoms): 14 to 35 s each on one H100.", "HSE06 single point with a search for lower states in our DFT code, 8 runs (282 to 283 atoms): 30 to 37 s each on one H100.", "HISS single point with a search for lower states in our DFT code, 8 runs (282 to 283 atoms): 46 to 57 s each on one H100.", "HISS single point with a search for lower states in our DFT code (282 atoms): 53 s on one H200.", "TASK single point with a search for lower states in our DFT code, 8 runs (282 to 283 atoms): 11 to 16 s each on one H100.", "TASK single point with a search for lower states in our DFT code (282 atoms): 84 s on 16 vCPUs (AMD EPYC).", "r²SCAN displacements of hydrogen in our DFT code (283 atoms): 209 s on 16 vCPUs (AMD EPYC 9755)."]}